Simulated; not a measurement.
{"material": "amorphous Al₆₈Ti₂₀Si₁₂ oxide", "nominal_atomic_percent": {"Al": 25.56, "O": 62.41, "Si": 4.51, "Ti": 7.52}, "how_its_cells_were_made": "The learned potential PET-MAD-S 1.6 cooled 6 melts of about 102 atoms (starting temperature 2900 to 3400 K) at 64 to 75 K/ps, with its pressure corrected to DFT's, to 45% of their starting temperature, and then to 300 K in a few ps. VASP, in r²SCAN+rVV10 without spin, then relaxed each glass's atoms and volume at 0 K. Springs kept the hot anions from pairing. So fast a quench leaves more disorder than a real glass has, and the composition may really crystallise or unmix.", "cell": "Number 6 of 6. One cell's values scatter about the glass's.", "atoms_in_the_cell": {"Al": 26, "O": 63, "Si": 4, "Ti": 8}, "structure": {"method": "A learned potential's quench, last relaxed in r²SCAN+rVV10 by our DFT code.", "cubic_cell_side_angstrom": 10.326, "positions_angstrom": {"Al": [[9.78, 8.2, 1.21], [3.45, 8.76, 8.11], [7.83, 6.56, 3.31], [2.41, 3.18, 7.67], [3.41, 6.15, 0.06], [7.71, 1.31, 4.25], [1.78, 1.02, 9.16], [4.89, 1.2, 8.99], [2.98, 7.13, 5.46], [8.39, 8.76, 5.23], [1.86, 2.08, 2.24], [0.12, 10.15, 3.69], [3.56, 9.21, 0.35], [2.73, 4.95, 2.95], [5.1, 4.98, 4.4], [1.04, 5.86, 7.02], [1.76, 7.44, 2.21], [6.53, 9.26, 7.66], [8.75, 3.57, 0.21], [2.46, 0.59, 5.76], [5.61, 7.94, 4.88], [0.7, 9.05, 7.48], [5.4, 6.46, 7.29], [0.3, 6.51, 9.52], [4.51, 2.33, 4.09], [10.32, 6.04, 4.42]], "O": [[8.44, 9.93, 3.81], [3.19, 6.29, 1.77], [6.73, 8.82, 5.92], [5.82, 2.34, 7.91], [9.07, 7.4, 9.79], [10.26, 4.67, 5.66], [5.34, 9.86, 2.71], [2.32, 9.47, 6.78], [1.33, 3.01, 9.12], [4.62, 0.29, 0.27], [5.74, 6.31, 5.57], [3.94, 8.43, 4.62], [2.88, 8.93, 1.97], [2.01, 3.68, 1.39], [4.94, 9.88, 8.05], [1.25, 6.0, 3.18], [1.08, 7.47, 8.15], [1.87, 2.19, 6.29], [6.31, 8.55, 0.51], [2.52, 9.71, 9.34], [3.88, 7.35, 7.05], [8.86, 7.16, 4.68], [0.33, 8.55, 2.83], [3.29, 1.8, 8.45], [7.43, 4.02, 6.33], [2.42, 4.8, 7.14], [1.51, 3.06, 3.78], [7.71, 3.56, 1.59], [1.89, 5.49, 9.72], [0.9, 7.38, 0.67], [6.15, 1.87, 3.49], [3.54, 1.44, 2.61], [9.65, 2.54, 7.13], [5.64, 2.4, 0.07], [0.4, 0.33, 8.22], [7.92, 3.85, 8.99], [4.32, 4.71, 10.08], [5.52, 4.8, 7.81], [7.66, 1.02, 5.96], [6.51, 7.5, 8.23], [10.19, 1.02, 5.11], [9.53, 9.79, 0.65], [9.56, 9.2, 6.46], [4.2, 3.88, 3.21], [7.24, 0.56, 1.52], [6.5, 7.75, 3.44], [5.05, 3.48, 5.51], [9.11, 5.25, 3.15], [3.51, 5.8, 4.45], [6.71, 5.62, 0.11], [1.23, 6.94, 5.6], [8.24, 7.55, 1.83], [1.49, 1.11, 0.6], [9.42, 2.01, 0.11], [7.81, 10.23, 8.32], [4.03, 0.89, 5.03], [8.63, 2.82, 4.0], [3.87, 7.71, 9.71], [0.16, 1.17, 2.5], [10.0, 5.46, 8.09], [10.1, 4.69, 0.28], [6.75, 5.01, 3.56], [1.87, 10.18, 4.21]], "Si": [[8.02, 4.02, 3.09], [10.17, 0.88, 0.9], [1.27, 4.11, 0.0], [5.99, 3.51, 6.84]], "Ti": [[5.89, 4.1, 9.67], [8.9, 4.11, 7.42], [3.59, 9.93, 3.43], [0.36, 2.77, 5.16], [5.64, 1.29, 1.62], [8.97, 0.7, 7.19], [6.97, 9.11, 2.07], [7.29, 7.23, 10.01]]}}, "density": {"method": "The volume that VASP's r²SCAN+rVV10 gave after the learned potential's quench.", "known_error": "It was 4% from the measured density (root mean square) in 45 oxide glasses and dense films.", "g_per_cm3": 3.33}, "thermal_conductivity": {"method": "Calculated by the harmonic theory of Allen and Feldman, in r²SCAN+rVV10 without spin, by our plane-wave PAW DFT code. That relaxed the cell's atoms again at its volume, to 0.003 eV/Å, and found its force constants by perturbation theory, at 500 eV and Γ. They were interpolated to 4×4×4 wavevectors, with the long-ranged forces of the Born charges. A mode's diffusivity sums its couplings to the others by the heat flux, and we gave that sum's delta function a Gaussian's standard deviation of 1.5 meV, which is four spacings of the lower half of the modes. The modes have Bose–Einstein statistics, and the structure is frozen at every temperature. Anharmonicity, the long free paths of sound waves, any electrons' heat and a film's interfaces are left out.", "known_error": "It usually reads low, and it failed its check on films. For about 55 bulk oxide glasses at room temperature, it gave a median 0.8 of the measured value, and 0.65 to 1.1 for eight in ten. About a quarter of those were measured as diffusivities, which we multiplied by our own heat capacities. For 19 oxide and nitride films the median was 0.8 too, but that range was 0.5 to 1.6, and it predicted the changes between one laboratory's films no better than assuming none. In–Zn and In–Ga–Zn oxides read 0.45 to 0.75, and no oxide of Hf or Zr could be checked. Other temperatures are nearly unchecked, and the cold values can be much lower still, as Si₃N₄'s was at 100 K.", "at_300_k_w_per_m_k": 1.33, "along_x_y_and_z_at_300_k_w_per_m_k": [1.23, 1.46, 1.29], "by_temperature_w_per_m_k": {"100 K": 0.532, "150 K": 0.824, "200 K": 1.04, "250 K": 1.21, "300 K": 1.33, "400 K": 1.48, "500 K": 1.57, "600 K": 1.62}}, "dielectric_response": {"method": "Perturbation theory in r²SCAN+rVV10 by our DFT code, on a shifted 2×2×2 mesh, with the ions' part from the harmonic modes at Γ. One soft mode can dominate that part in a cell.", "known_error": "These weren't themselves checked against measurements. In 356 oxide cells both constants were a median 2% above those of a method in VASP, whose static constant erred by about 25% against measured oxides. That one was 1.6 to 1.8 times too high for five of nine films with much La or Zr, and only 0.4 to 0.6 of the four highest measured constants, those of Nb₂O₅, SrTa₂O₆, LaLuO₃ and a bismuth borate.", "electronic_dielectric_constant": 3.35, "static_dielectric_constant": 11.2, "mean_born_charges_e": {"Al": 2.93, "O": -1.98, "Si": 3.25, "Ti": 4.46}}, "run_times": ["r²SCAN+rVV10 relaxation, perturbation theory with a field and Allen–Feldman sums in our DFT code (101 atoms): 450 s on 16 vCPUs (AMD EPYC)."]}